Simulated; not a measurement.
{"formula": "Zr2NiIr3Si4", "space_group": "P-4m2", "property": "relaxed structure and formation energy", "method": {"name": "r²SCAN", "program": "dft", "known_error": "On alloys and other crystals with few anions or none in our tests, it missed measured formation enthalpies by 0.05 eV per atom and volumes by 1.5% on average. Its competing phases and elements may have used any of our builds. Put on one zero, their energies agreed within 0.13 meV per atom in nine of ten, but about one magnetic run in fifty ended in another state."}, "notes": ["A learned potential took the relaxation's first steps, and DFT finished it. No distortion of lower symmetry was looked for, except any that an order of spins or orbitals brings, so the crystal may be unstable against one.", "The values with spin–orbit coupling rest on a further run, with no atom moved. All the others leave it out.", "The hull is built from a list of measured and predicted phases of these elements, in the same method. Most of those were relaxed by a learned potential and then loosely by DFT, which in a few left the potential's cell as it was.", "In our tests the cohesive energies of 22 transition metals missed by 0.4 eV per atom on average, and a compound carries its elements' errors in proportion.", "The states at the Fermi level are averaged over about 0.1 eV.", "A label such as Ir1 counts that element's sites, in the structure's order.", "Our list of phases has no other structure of this formula, so none was compared."], "values": {"formation_energy_eV_per_atom": -0.931, "energy_above_hull_meV_per_atom": 48, "cohesive_energy_eV_per_atom": 6.54, "band_gap_eV": 0.0, "states_at_fermi_level_per_eV_per_atom": 0.43, "unenhanced_sommerfeld_coefficient_mJ_per_K2_per_mol_of_atoms": 1.01, "density_g_per_cm3": 10.12, "volume_Å3_per_atom": 15.26, "magnetic_order": "none", "formation_energy_with_spin_orbit_eV_per_atom": -0.928, "band_gap_with_spin_orbit_eV": 0.0, "states_at_fermi_level_with_spin_orbit_per_eV_per_atom": 0.47, "dimensions_of_bonding": 3, "is_polar": false, "nearest_neighbours_Å": {"Ir–Si": 2.34, "Ni–Si": 2.38, "Zr–Si": 2.88}, "neighbours": {"Zr": "8 Si (4 at 2.88 and 4 at 3.41 Å), 6 Ir (4 at 3.04 and 2 at 3.05 Å) and 2 Ni at 3.05 Å", "Ni": "4 Si at 2.38 Å, 4 Ir at 2.71 Å and 4 Zr at 3.05 Å [distorted cuboctahedron]", "Ir1": "4 Si at 2.38 Å, 4 Ni at 2.71 Å and 4 Zr at 3.05 Å [distorted cuboctahedron]", "Ir2": "5 Si (1 at 2.34 and 4 at 2.40 Å) and 4 Zr at 3.04 Å", "Si1 and Si2": "4 Ir at 2.40 Å, 4 Si at 2.71 Å and 4 Zr at 3.41 Å", "Si3": "3 Ir (1 at 2.34 and 2 at 2.38 Å), 2 Ni at 2.38 Å and 4 Zr at 2.88 Å"}, "shortest_distances_of_other_pairs_Å": {"Zr–Zr": 3.83, "Ni–Ni": 3.83, "Ir–Ir": 3.83}, "lowest_mixture_of_other_formulas": [{"formula": "ZrIrSi", "space_group": "Pnma", "share_of_atoms": 0.568, "formation_energy_eV_per_atom": -1.2, "structure_is_from": "the Materials Project"}, {"formula": "Ni5Ir7Si12", "space_group": "P1", "share_of_atoms": 0.379, "formation_energy_eV_per_atom": -0.665, "structure_is_from": "our own calculations"}, {"formula": "ZrNi2Si2", "space_group": "I4/mmm", "share_of_atoms": 0.053, "formation_energy_eV_per_atom": -0.844, "structure_is_from": "the Materials Project"}], "energy_above_that_mixture_meV_per_atom": 48}, "structure": {"cell": {"a": 3.833, "c": 10.382}, "sites": [["Zr", "2g", 0, 0.5, 0.2283], ["Ni", "1a", 0, 0, 0], ["Ir", "1b", 0.5, 0.5, 0], ["Ir", "2g", 0, 0.5, 0.6384], ["Si", "1c", 0.5, 0.5, 0.5], ["Si", "1d", 0, 0, 0.5], ["Si", "2g", 0, 0.5, 0.8643]], "relaxed_in": "r²SCAN", "before_relaxation": {"source": "a calculated one from the Alexandria database", "space_group": "P-4m2", "cell": {"a": 3.928, "c": 10.123}, "sites": [["Zr", "2g", 0, 0.5, 0.2389], ["Ni", "1a", 0, 0, 0], ["Ir", "1b", 0.5, 0.5, 0], ["Ir", "2g", 0, 0.5, 0.6345], ["Si", "1c", 0.5, 0.5, 0.5], ["Si", "1d", 0, 0, 0.5], ["Si", "2g", 0, 0.5, 0.8657]]}}, "notes_on_the_results": {"notes": ["The formation energy is relative to ω-Zr (lower in r²SCAN than its usual form), ferromagnetic fcc Ni, fcc Ir and diamond Si.", "No lower state came from starting with parallel or opposed spins. The first, coarse run had moments, which died in the relaxation."]}, "run_times": {"relaxation_and_ground_state": ["The learned potential PET-OMat, first guess at the structure, which DFT may not use (10 atoms): 10 s on 4 vCPUs (AMD EPYC).", "r²SCAN single point, 9 runs: from 11 s (10 atoms, 200 k-points, light settings) to 51 s (20 atoms, 100 k-points, spin-polarised, light settings) on 4 vCPUs (AMD EPYC), summing to 3.7 min.", "r²SCAN single point (20 atoms, 128 k-points, spin-polarised, light settings): 24 s on 16 vCPUs (AMD EPYC).", "r²SCAN relaxation, 3 runs (10 atoms): from 15 s (588 k-points, 5 steps) to 27 s (256 k-points, spin-polarised, 8 steps) on 16 vCPUs (AMD EPYC), summing to 68 s.", "r²SCAN single point with band energies (10 atoms, 300 k-points, bands at 149 k-points): 13 s on 16 vCPUs (AMD EPYC).", "r²SCAN single point with density of states (10 atoms, 128 k-points, 1,024-point k-mesh for the density of states): 23 s on 4 vCPUs (AMD EPYC).", "r²SCAN+SOC single point with density of states (10 atoms, 128 k-points, 1,024-point k-mesh for the density of states): 22 s on 16 vCPUs (AMD EPYC).", "Together these used 51 vCPU-minutes."]}}